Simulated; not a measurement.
{"formula": "Ti8NiCu3", "space_group": "P4/mmm", "property": "plasma frequency and Fermi velocity", "method": {"name": "r²SCAN", "program": "The DFT code and BoltzTraP2 26.3.1", "known_error": "In our tests on 28 metals, its plasma frequencies missed the measured ones by 13% in the median and were mostly too high, most of all in the magnets Fe and FeSn, at 1.7 and 2.6 times the measured."}, "notes": ["BoltzTraP2 interpolated the bands from 2990 irreducible k-points. The sums over the Fermi surface are at 300 K, without spin–orbit coupling. The plasma frequency is Drude's, unscreened. All electrons are taken to have one mean free path λ, which isn't calculated. Correlations that make electrons heavier are left out.", "These are the figures of the magnetic order that is given, and can change much with that order."], "caution": "The crystal's structure or ground state is in some doubt; see the notes after the results.", "structure": {"cell": {"a": 2.94, "c": 20.867}, "sites": [["Ti", "2g", 0, 0, 0.1641], ["Ti", "2g", 0, 0, 0.3279], ["Ti", "2h", 0.5, 0.5, 0.0746], ["Ti", "2h", 0.5, 0.5, 0.4181], ["Ni", "1a", 0, 0, 0], ["Cu", "1b", 0, 0, 0.5], ["Cu", "2h", 0.5, 0.5, 0.2459]], "relaxed_in": "r²SCAN", "starting_structure": "a calculated one from the Materials Project"}, "values": {"plasma_frequency_eV": 2.87, "rms_fermi_velocity_1e5_m_per_s": 2.97, "resistivity_times_mean_free_path_1e-16_ohm_m2": 20.3, "lowest_plasma_frequency_eV": 2.47, "highest_plasma_frequency_eV": 3.05, "resistivity_times_mean_free_path_along_best_axis_1e-16_ohm_m2": 16.9, "resistivity_times_mean_free_path_along_worst_axis_1e-16_ohm_m2": 34.2}, "ground_state": {"method": "r²SCAN", "program": "dft", "energy_above_hull_meV_per_atom": 1, "magnetic_order": "antiferromagnetic", "kind_of_order_is_decided_in_this_method": false}, "notes_on_the_results": {"notes": ["The plasma frequency is 3.05 eV in the ab plane and 2.47 along c, with a root mean square of 2.87. On their own k-mesh, these sums have 0.54 states per eV and atom at the Fermi level.", "The resistivity times λ is 16.9 × 10⁻¹⁶ Ω m² in the ab plane and 34.2 along c, with a harmonic mean of 20.3.", "The remaining notes are on the crystal's structure and ground state.", "The magnetic order is undecided, since the lowest states are too close to rank with confidence. Only some starts reach its moments, and DFT often gives such a metal moments that the real one lacks, so this one's may not be real."]}, "run_times": {"this_property": ["r²SCAN single point with band energies, 31 runs (24 atoms, 288 k-points, spin-polarised): from 54 s (bands at 35 k-points) to 2.7 min (bands at 249 k-points) on 16 vCPUs (AMD EPYC), summing to 69 min.", "BoltzTraP2, band interpolation and Boltzmann transport, 6 runs (24 atoms): from 6 s (32 bands, 35 irreducible k-points) to 87 s (36 bands, 2,990 irreducible k-points) on 4 vCPUs (Intel Xeon), summing to 2.2 min.", "Together these used 18 vCPU-hours."]}}